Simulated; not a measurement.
{"property": "migration barrier of a dopant or an impurity", "host": "Y2O3", "host_structure": "bixbyite", "guest": "Ta", "defect": "interstitial Ta", "charge": 5, "unpaired_electrons": 0, "choice_of_charge": "A rough first look in r²SCAN tried the charges +5, +4, +3 and +2. This one was taken as the lowest of those over part of the gap. It needn't be the stable one at a given Fermi level.", "definition": "The highest point of the lowest path that was found on which the guest can travel without end in at least one direction, counted from the defect's lowest form (a form is a relaxed local minimum), at a fixed charge and spin. As for diffusion in equilibrium, the path needn't pass through that form, though a guest that starts there has to get out of it first. The guest may take a host atom's site while that atom stays beside it (within 3.3 Å for the lowest form, unless the path has a lower one, and about 4.7 Å on the way, or 0.3 Å more in the larger cell). It leaves out the energy to form the defect, and any trapping at others.", "method": "Plane-wave PAW DFT in our DFT code, on the host's r²SCAN lattice, with the supercell fixed and all atoms free. Forms were relaxed from many starts and joined by climbing-image elastic bands, in r²SCAN at 420 eV, in 80 sites with one mean-value k-point. The search then went on from its low forms and hops in 320 sites with the Γ point. In all it took 226 relaxations and 119 bands in r²SCAN. r²SCAN's barrier is from single points on the deciding structures, at 520 eV with one mean-value k-point. HSE06's adds to each of those the change from r²SCAN to HSE06 in the 80-site cell, where both relaxed the forms and the bands. HSE06 had no search of its own. The barrier has no spin polarisation. Single points at 420 eV, with the searches' k-points, then tested the lowest form and the highest saddle against r²SCAN's triplet and, if that lay under 2.5 eV above, against a start with opposite spins. Warnings about magnetism can come from those. A charged cell has a uniform background, and no correction, which would nearly cancel in a barrier. There is no zero-point, thermal, spin–orbit or added dispersion term.", "known_errors": "Against measured barriers of interstitials, r²SCAN missed 13 in covalent semiconductors, mostly silicon, by 0.11 eV on average (at worst 0.75 too low); 5 of H, Li and He in TiO₂, SnO₂ and In₂O₃ by 0.42 eV on average (at worst 1.15 too low); and 10 loosely measured ones, most in nitrides, by 0.43 eV on average (at worst 1.15 too low). HSE06 did about as well. None was of a halogen or in HfO₂, ZrO₂ or Al₂O₃, and a measured barrier can include trapping or be along a harder direction. The search can miss a lower form or path. A second one, with other random starts and twice the effort, moved 3 of 97 barriers by over 0.1 eV. VASP, on the same structures, came within 0.02 eV of 18 r²SCAN barriers of closed-shell defects in hosts with a gap, on average, and 0.11 at worst.", "doubts": ["Some of these results are doubtful; see the notes after them."], "migration_barrier_eV": {"r2SCAN": 1.82, "HSE06": 1.71}, "r2SCAN_barrier_is_for_travel": "in all three dimensions", "directions": {"about": "These are r²SCAN's as relaxed, and those by extent count from form A. Directions and planes are in the conventional cell, and stand for their equivalents, which together may span more dimensions than one path does. All but the lowest had a lighter search, and so are upper bounds.", "r2SCAN_barriers_by_extent_of_travel_eV": {"in all three dimensions": 1.82}}, "path": {"about": "Structures and energies here are r²SCAN's as relaxed, before the final single points, and energies count from form A. A letter stands for all of a form's copies by symmetry, and a hop may be taken either way. Up to five of the lowest forms are listed, with those on the path. Other atoms than those named may lie well off their sites.", "forms": {"A": {"r2SCAN_energy_eV": 0.0, "is": "Ta between the sites. Nearest to the guest are 6 O at 1.97 to 2.05 Å."}, "B": {"r2SCAN_energy_eV": 0.25, "is": "Ta 0.4 Å from a site of Y, with a displaced Y atom 2.9 Å from it. Nearest to the guest are 3 O at 1.90 Å and 3 O at 2.17 to 2.18 Å."}, "C": {"r2SCAN_energy_eV": 0.34, "is": "Ta between the sites, with a displaced Y atom 3.2 Å from it. Nearest to the guest are 5 O at 1.87 to 2.01 Å."}, "D": {"r2SCAN_energy_eV": 0.49, "is": "Ta between the sites. Nearest to the guest are 6 O at 1.99 Å."}, "E": {"r2SCAN_energy_eV": 0.79, "is": "Ta 0.3 Å from a site of Y, with a displaced Y atom 3.0 Å from it. Nearest to the guest are 5 O at 1.87 to 2.05 Å."}, "F": {"r2SCAN_energy_eV": 0.87, "is": "Ta between the sites. Nearest to the guest are 4 O at 1.89 to 1.91 Å and 2 O at 2.28 Å."}}, "hops": [{"hop": 1, "between": ["A", "C"], "largest_moves": "Ta by 1.1 Å and Y by 1.1 Å", "r2SCAN_energies_along_it_eV": [0.0, 0.39, 1.13, 0.7, 0.34]}, {"hop": 2, "between": ["F", "C"], "largest_moves": "Ta by 1.6 Å and Y by 1.6 Å", "r2SCAN_energies_along_it_eV": [0.87, 1.15, 1.55, 1.82, 1.21, 0.95, 0.5, 0.34], "is_the_highest": true}], "a_sequence_of_hops_that_repeats": [1, 2, 2, 1], "at_the_highest_saddle": "Nearest to the guest are 5 O at 1.89 to 2.05 Å."}, "r2SCAN_as_relaxed_by_sites_in_the_supercell_eV": {"80": 2.25, "320": 1.82, "80, for the larger cell's form and saddle": 2.08}, "structures": {"about": "The cells are the host's r²SCAN ones. The atoms are those within 4.5 Å of the guest, in Å from it, as r²SCAN relaxed them. The saddle needn't lie beside the lowest form.", "space_group": "Ia-3 (206)", "conventional_cell_ang": [[10.609, 0.0, 0.0], [0.0, 10.609, 0.0], [0.0, 0.0, 10.609]], "supercell_ang": [[-10.609, 10.609, 10.609], [10.609, -10.609, 10.609], [10.609, 10.609, -10.609]], "lowest_form": ["Ta 0.00 0.00 0.00", "O 0.07 -1.97 -0.05", "O -1.97 0.05 -0.07", "O 0.05 0.07 1.97", "O -0.13 0.14 -2.04", "O 2.05 -0.13 -0.14", "O 0.14 2.05 0.13", "Y 1.99 1.63 1.43", "Y 1.63 -1.43 -1.99", "Y -1.43 1.99 -1.63", "Y -1.71 -1.71 1.71", "O -2.71 -2.82 0.17", "O -0.17 -2.71 2.82", "O -2.82 -0.17 2.71", "O 0.18 -2.73 -2.99", "O 3.03 2.68 -0.19", "O 2.68 0.19 -3.03", "O -2.73 2.99 -0.18", "O 0.19 3.03 -2.68", "O 2.99 0.18 2.73", "Y -1.29 -3.57 -1.44", "Y 1.44 -1.29 3.57", "Y -3.57 1.44 1.29", "Y 1.09 -3.97 1.31", "Y -3.97 -1.31 -1.09", "Y -1.31 1.09 3.97", "O -2.72 -2.28 -2.67", "O 2.67 -2.72 2.28", "O -2.28 2.68 2.72", "Y 4.08 1.12 -1.48", "Y 1.48 4.08 -1.11", "Y 1.12 1.48 -4.08", "Y 4.11 -1.29 1.30", "Y -1.30 4.11 1.29", "Y -1.29 -1.30 -4.11"], "highest_saddle": ["Ta 0.00 0.00 0.00", "O 1.40 -0.32 1.23", "O -1.24 -0.36 -1.42", "O 1.04 1.35 -0.93", "O -0.81 1.46 0.99", "O -1.26 -1.01 1.26", "O 0.90 -2.48 -0.96", "Y -2.83 1.07 -0.19", "Y -0.11 0.41 3.01", "Y -0.64 -3.01 0.53", "Y -0.29 1.22 -2.91", "Y 3.10 0.80 0.13", "O -1.70 2.46 -1.43", "Y -0.22 3.53 0.00", "O 0.80 -0.43 -3.78", "O 3.68 -0.83 -1.26", "O 1.05 -3.37 1.84", "Y 2.61 -1.90 2.47", "Y 2.41 -1.76 -2.85", "O -1.82 -3.51 -1.18", "Y -2.95 -1.90 -2.31", "O -4.14 -0.34 -1.04", "O 1.34 -0.80 4.05", "O 4.18 -0.47 1.60", "O 0.80 2.10 3.89"]}, "notes_on_the_results": {"doubts": ["r²SCAN's barrier changed by -0.42 eV from the smaller supercell to the larger, so it may not be converged in the cell's size.", "In r²SCAN a form with the displaced host atom further from the guest, or the host further rearranged, lies up to 0.8 eV below the lowest compact form. It isn't the zero here, so the barrier may be too low by that much, or the defect may break up before it travels."]}, "warnings_in_any_run_including_those_set_aside": {"cutoff_below_recommended": "The cutoff of 420 eV is below the recommended 500 eV.", "changed_orbitals": "An atom's p, d or f electrons moved to other orbitals or atoms between two SCF runs.", "changed_spin": "The magnetic moment of an atom or the cell changed by 0.1 Bohr magnetons between two SCF runs.", "neb_end_point": "The last end point is at least 0.235 eV higher than another geometry on the same side of the energy maximum, so the barrier from this end point is underestimated.", "neb_electronic_states": "The barrier may be based on energies from two different electronic states.", "lost_moment": "An atom or the cell lost its initial magnetic moment."}, "run_times": ["a first look at one charge, with several r²SCAN relaxations side by side, in our DFT code (81 atoms): 345 s on 16 vCPUs (AMD EPYC).", "a stretch of the search, which is many r²SCAN relaxations and elastic bands, in our DFT code, 4 runs (81 to 321 atoms): 1,334 to 6,498 s each on 16 vCPUs (AMD EPYC).", "r²SCAN single point, in our DFT code, 2 runs (81 atoms): 22 to 24 s each on 16 vCPUs (AMD EPYC).", "r²SCAN single point, at the higher cutoff and on the finer mesh, in our DFT code, 2 runs (321 atoms): 154 to 193 s each on 16 vCPUs (AMD EPYC).", "relaxations in r²SCAN and then in HSE06, in our DFT code (81 atoms): 76 s on 16 vCPUs (AMD EPYC).", "elastic bands in r²SCAN and then in HSE06, with their ends' relaxations, in our DFT code (81 atoms): 401 s on 16 vCPUs (AMD EPYC).", "HSE06 single point, in our DFT code (81 atoms): 57 s on 16 vCPUs (AMD EPYC).", "r²SCAN single points that test a closed shell against spin-polarised states, in our DFT code, 3 runs (81 to 321 atoms): 49 to 458 s each on 16 vCPUs (AMD EPYC)."]}